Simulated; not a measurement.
{"subject": "A step of wet etching: the Si–N bond of Si(NHSiH₃)₂(NH₂)–NH₂, attacked in water by H₂F₃⁻, with 3 further water molecules", "context": "The cluster is a free molecule that stands for one site of silicon nitride, with no lattice to hold it. The etchant is met in concentrated HF. Clusters and etchants are crossed systematically, so this needn't be a workable etch, and one step's rate isn't a film's etch rate.", "cluster_smiles": "N[Si:1](N[SiH3])(N[SiH3])[NH2:2]", "etchant_smiles": "[F-:3].F.F", "numbered_atoms": "1 is the centre, 2 leaves it, and 3 or an atom like it attacks. Protons on N, O, S and halogens are free to move, so the names are of the starting forms.", "total_charge": -1, "method": {"search": "A learned potential (OrbMol-v2), with a correction for the solvent that we fitted to DFT, searched at random for the complexes, intermediates and saddles, with protons passing directly or by way of the other molecules. It kept only paths on which the named etchant breaks the named bond, though a water may bind the centre too, and which leave the cluster's other bonds whole. So an attack by another of the molecules, on another bond or on a capping group may be faster. Most of that search ran on a quicker network that we taught to copy the potential, which then refined the lowest. All structures are closed shells, so no path by way of radicals, or of the solid's own electrons and holes, was searched.", "structures_and_vibrations": "B3LYP-D4 in PySCF, in a C-PCM continuum of water with SMD's radii (but at least 2 Å for metals), then converged the lowest candidates, followed each saddle downhill to both its ends by relaxations in short steps, and gave the vibrations, by differences of its forces. Its basis is def2-SVP on H to F, and def2-TZVP on heavier atoms without the main groups' f functions, with diffuse functions on N, chalcogens and halogens. Every structure, vibration and energy here is from DFT or beyond. ", "energies": "Final energies are single points by PySCF, in the def2-TZVPD basis with density fitting, in SMD's continuum of water at 25 °C, with SMD18's radii for Br and I and at least 2 Å for each metal. Elements past Kr have def2's scalar-relativistic core potentials, and there is no other relativity, no spin–orbit coupling and no counterpoise correction. The second continuum is C-PCM, with 1.2 times the van der Waals radii (1.32 Å for H, and at least 2.4 Å for metals) and no surface tensions. The values in a vacuum are on the same structures. There most ions with two or more negative charges don't bind their last electrons, which only the basis holds in. CCSD(T) is a composite estimate of its basis limit in a vacuum, with ωB97M-V's solvation energy added: Hartree–Fock in quadruple zeta, MP2's correlation extrapolated from triple and quadruple zeta (both by PySCF), and Psi4's DLPNO-CCSD(T) less its local MP2 in triple zeta, with its normal cut-offs, but for a tight one on pairs and looser ones on triples. The bases are jun-cc-pV(n+d)Z for H, B to F and Al to Cl, cc-pwCVnZ for the d block, and aug-cc-pwCVnZ less its highest diffuse shell for the heavier p block, with core potentials from Cu on. The d block's outer cores and the heavier p block's d shells are correlated, and other cores are frozen. On 14 small reactions of ours, the local approximation was 0.014 eV (0.6% of their mean size) from canonical CCSD(T) on average, and at most 0.04 eV (3%), and bound every complex a little too weakly.", "charges_and_bond_orders": "Charges, Wiberg's bond orders (both in intrinsic atomic orbitals) and frontier levels are ωB97M-V's in SMD. Atoms are numbered by their lines in that point's own structure, and angles are in degrees.", "free_energies": "A free energy adds to each method's energy the zero-point and thermal terms of a rigid rotor and harmonic oscillator, with Grimme's free-rotor entropy for soft modes, at 1 mol/L. Each state is the lowest arrangement that was found for it, with no symmetry number or entropy of conformers, so values are for one bond. Changes of conformer and of hydrogen bonds, the moves of protons away from an intermediate's centre or within the reactants' and products' complexes, and a metal's uptake of water are all taken to be fast.", "barriers_and_rates": "The barrier is the largest rise in free energy along the path, from the separate reactants, their complex, or any intermediate that is reached before that rise's top. B3LYP-D4, with estimated thermal terms, judges which minima off the path are so reached. But where such a minimum seemed deep enough to raise the barrier, and its way in lay within about 30 kJ/mol of that top, ωB97M-V at 25 °C settles it for all methods. Every method's barrier is along the path that is lowest by ωB97M-V, which needn't be its own lowest. Rates are Eyring's, with no tunnelling or recrossing. The continuum is that of pure water at 25 °C at every temperature, which is a rough stand-in for a hot or concentrated bath, and its own entropy is counted in the energy. Bringing molecules together costs a gas's entropy here, so a barrier from the separate reactants probably grows too fast with temperature, by roughly 15 kJ/mol in 100 K, and these rates give no reliable activation energy."}, "known_errors": "These calculations missed their check against measurements, in every method. On 31 measured rates of molecules in water, ωB97M-V's barriers are 13 kJ/mol (17%) off on average, which is over a hundredfold in rate. It orders 49 of 53 clearly different pairs of molecules' rates rightly, but its differences are about as far off as the measured ones are large. Against 19 etch rates of Si, Ge and their compounds, each taken as one site's barrier, it's 27 kJ/mol (30%) off, and orders only 16 of 21 clear pairs rightly, so it doesn't predict selectivities. Its 22 activation energies are 30 kJ/mol (51%) too low on average. No molecule tested an oxidation, fluoride's attack on Si, or any bond of Si or Ge but Si–O, and nothing tested HfO₂, ZrO₂, a low-k film or any III–V compound but AlN. For Si–N bonds, ωB97M-V's barriers are 38 kJ/mol (40%) too low on average against six etch rates of silicon nitride, and they wrongly make it faster than silica in dilute HF. In our own tests, three new searches in place of the one, with an earlier and less thorough way of following them up, moved 102 barriers by 4 kJ/mol (6%) on average, 13 of them by over 10, and by at most 26. Converging and vibrating the structures again in a triple-zeta basis on every atom moved 21 smaller cases' barriers by 1.2 kJ/mol (1.4%) on average, and by at most 4. The forces leave out the grid's response. Adding it, on a finer grid, moved 34 structures' free energies by 0.3 kJ/mol on average (0.4% of a typical barrier), and by at most 3.", "separate_reactants": {"about": "The zero of every level is the cluster alone at 1 mol/L, and the etchant together with its waters at 1 mol/L, each in the continuum.", "cluster": {"centre": "Si2", "centre's_charge": 1.74, "centre's_neighbours": [{"atoms": "Si2–N3", "group": "NH₂, which leaves", "length_ang": 1.723, "bond_order": 0.78, "charge": -1.05, "hydrogen_bonds_accepted": 0}, {"atoms": "Si2–N1", "group": "NH₂", "length_ang": 1.717, "bond_order": 0.82, "charge": -1.05, "hydrogen_bonds_accepted": 0, "angle_from_the_leaving_atom": 124}, {"atoms": "Si2–N4", "group": "NH(Si)", "length_ang": 1.727, "bond_order": 0.76, "charge": -1.2, "hydrogen_bonds_accepted": 0, "angle_from_the_leaving_atom": 103}, {"atoms": "Si2–N6", "group": "NH(Si)", "length_ang": 1.727, "bond_order": 0.76, "charge": -1.2, "hydrogen_bonds_accepted": 0, "angle_from_the_leaving_atom": 103}], "highest_filled_eV": -9.36, "lowest_empty_eV": 0.837}, "etchant_with_its_waters": {"molecules": "HF₂⁻ + HF + 3 H₂O", "highest_filled_eV": -11.493}}, "mechanism": "associative: the centre takes a new group, and the bond breaks afterwards", "lowest_path_found": [{"point": "the reactants' complex", "molecules": "Si₃H₁₃N₄⁺ + HF₂⁻ + F⁻ + 3 H₂O", "free_energy_at_25_C_kJ_per_mol": {"ωB97M-V": -0.9, "PBE0-D3(BJ)": -5.0, "r²SCAN-D4": -8.7, "LC-ωPBE-D3(BJ)": -2.4, "ωB97M-V in C-PCM": 19.2}, "energy_without_thermal_terms_by_ωB97M-V_kJ_per_mol": -71.5, "centre": "Si2", "centre's_charge": 1.77, "centre's_neighbours": [{"atoms": "Si2–N7", "group": "NH₃, which leaves", "length_ang": 1.822, "bond_order": 0.58, "charge": -0.82, "hydrogen_bonds_accepted": 0}, {"atoms": "Si2–N1", "group": "NH₂", "length_ang": 1.714, "bond_order": 0.81, "charge": -1.02, "hydrogen_bonds_accepted": 1, "angle_from_the_leaving_atom": 105}, {"atoms": "Si2–N3", "group": "NH(Si)", "length_ang": 1.697, "bond_order": 0.83, "charge": -1.19, "hydrogen_bonds_accepted": 0, "angle_from_the_leaving_atom": 106}, {"atoms": "Si2–N5", "group": "NH(Si)", "length_ang": 1.699, "bond_order": 0.82, "charge": -1.2, "hydrogen_bonds_accepted": 0, "angle_from_the_leaving_atom": 108}]}, {"point": "saddle 1", "what": "Between the two ends of its descents, Si2–F8 forms.", "unstable_mode_per_cm": "83i", "that_mode_mostly_changes": ["Si2–F8"], "free_energy_at_25_C_kJ_per_mol": {"ωB97M-V": 9.8, "PBE0-D3(BJ)": 17.1, "r²SCAN-D4": 6.9, "LC-ωPBE-D3(BJ)": 13.5, "ωB97M-V in C-PCM": 32.6}, "energy_without_thermal_terms_by_ωB97M-V_kJ_per_mol": -63.6, "centre": "Si2", "centre's_charge": 1.76, "centre's_neighbours": [{"atoms": "Si2–N7", "group": "NH₃, which leaves", "length_ang": 1.843, "bond_order": 0.55, "charge": -0.78, "hydrogen_bonds_accepted": 0}, {"atoms": "Si2–N1", "group": "NH₂", "length_ang": 1.74, "bond_order": 0.77, "charge": -1.01, "hydrogen_bonds_accepted": 1, "angle_from_the_leaving_atom": 98}, {"atoms": "Si2–N3", "group": "NH(Si)", "length_ang": 1.701, "bond_order": 0.83, "charge": -1.17, "hydrogen_bonds_accepted": 0, "angle_from_the_leaving_atom": 114}, {"atoms": "Si2–N5", "group": "NH(Si)", "length_ang": 1.707, "bond_order": 0.81, "charge": -1.18, "hydrogen_bonds_accepted": 0, "angle_from_the_leaving_atom": 109}, {"atoms": "Si2–F8", "group": "F", "length_ang": 2.435, "bond_order": 0.12, "charge": -0.66, "hydrogen_bonds_accepted": 2, "angle_from_the_leaving_atom": 75}]}, {"point": "intermediate 1", "what": "an adduct", "molecules": "Si₃H₁₃N₄F + HF₂⁻ + 3 H₂O", "free_energy_at_25_C_kJ_per_mol": {"ωB97M-V": -47.6, "PBE0-D3(BJ)": -38.0, "r²SCAN-D4": -50.9, "LC-ωPBE-D3(BJ)": -41.2, "ωB97M-V in C-PCM": -30.7}, "energy_without_thermal_terms_by_ωB97M-V_kJ_per_mol": -129.6, "note": "It's the same molecule as intermediate 3, but for its conformer and any protons away from the centre, with a like group named as the one that leaves. So no saddle need be crossed between them.", "centre": "Si2", "centre's_charge": 1.75, "centre's_neighbours": [{"atoms": "Si2–N7", "group": "NH₃, which leaves", "length_ang": 1.991, "bond_order": 0.43, "charge": -0.77, "hydrogen_bonds_accepted": 0}, {"atoms": "Si2–N1", "group": "NH₂", "length_ang": 1.751, "bond_order": 0.75, "charge": -1.01, "hydrogen_bonds_accepted": 1, "angle_from_the_leaving_atom": 89}, {"atoms": "Si2–N3", "group": "NH(Si)", "length_ang": 1.758, "bond_order": 0.71, "charge": -1.17, "hydrogen_bonds_accepted": 1, "angle_from_the_leaving_atom": 90}, {"atoms": "Si2–N5", "group": "NH(Si)", "length_ang": 1.736, "bond_order": 0.75, "charge": -1.18, "hydrogen_bonds_accepted": 0, "angle_from_the_leaving_atom": 90}, {"atoms": "Si2–F8", "group": "F", "length_ang": 1.74, "bond_order": 0.45, "charge": -0.63, "hydrogen_bonds_accepted": 0, "angle_from_the_leaving_atom": 180}]}, {"point": "saddle 2", "what": "Between the two ends of its descents, Si2–N7 breaks.", "unstable_mode_per_cm": "71i", "that_mode_mostly_changes": ["Si2–N7"], "free_energy_at_25_C_kJ_per_mol": {"ωB97M-V": -25.2, "PBE0-D3(BJ)": -14.4, "r²SCAN-D4": -26.3, "LC-ωPBE-D3(BJ)": -13.9, "ωB97M-V in C-PCM": -8.9}, "energy_without_thermal_terms_by_ωB97M-V_kJ_per_mol": -85.2, "centre": "Si2", "centre's_charge": 1.85, "centre's_neighbours": [{"atoms": "Si2–N7", "group": "NH₃, which leaves", "length_ang": 3.297, "bond_order": 0, "charge": -0.88, "hydrogen_bonds_accepted": 0}, {"atoms": "Si2–N1", "group": "NH₂", "length_ang": 1.717, "bond_order": 0.8, "charge": -1.02, "hydrogen_bonds_accepted": 1, "angle_from_the_leaving_atom": 68}, {"atoms": "Si2–N3", "group": "NH(Si)", "length_ang": 1.728, "bond_order": 0.74, "charge": -1.2, "hydrogen_bonds_accepted": 1, "angle_from_the_leaving_atom": 77}, {"atoms": "Si2–N5", "group": "NH(Si)", "length_ang": 1.701, "bond_order": 0.8, "charge": -1.2, "hydrogen_bonds_accepted": 0, "angle_from_the_leaving_atom": 81}, {"atoms": "Si2–F8", "group": "F", "length_ang": 1.632, "bond_order": 0.6, "charge": -0.59, "hydrogen_bonds_accepted": 0, "angle_from_the_leaving_atom": 172}]}, {"point": "the products' complex", "molecules": "Si₃H₁₁N₃F₂ + NH₃ + F⁻ + 3 H₂O", "free_energy_at_25_C_kJ_per_mol": {"ωB97M-V": -94.5, "PBE0-D3(BJ)": -81.3, "r²SCAN-D4": -99.7, "LC-ωPBE-D3(BJ)": -83.9, "ωB97M-V in C-PCM": -77.2}, "energy_without_thermal_terms_by_ωB97M-V_kJ_per_mol": -185.7, "centre": "Si2", "centre's_charge": 1.85, "centre's_neighbours": [{"atoms": "Si2–N7", "group": "NH₃, which leaves", "length_ang": 4.549, "bond_order": 0, "charge": -0.84, "hydrogen_bonds_accepted": 1}, {"atoms": "Si2–N1", "group": "NH₃", "length_ang": 1.957, "bond_order": 0.46, "charge": -0.78, "hydrogen_bonds_accepted": 0}, {"atoms": "Si2–N3", "group": "NH(Si)", "length_ang": 1.722, "bond_order": 0.77, "charge": -1.18, "hydrogen_bonds_accepted": 0}, {"atoms": "Si2–N5", "group": "NH(Si)", "length_ang": 1.737, "bond_order": 0.74, "charge": -1.18, "hydrogen_bonds_accepted": 1}, {"atoms": "Si2–F9", "group": "F", "length_ang": 1.722, "bond_order": 0.47, "charge": -0.62, "hydrogen_bonds_accepted": 0}, {"atoms": "Si2–F10", "group": "F", "length_ang": 1.654, "bond_order": 0.57, "charge": -0.61, "hydrogen_bonds_accepted": 0}]}], "barrier": {"at_25_C_kJ_per_mol": {"ωB97M-V": 22.3, "PBE0-D3(BJ)": 25.5, "r²SCAN-D4": 24.6, "LC-ωPBE-D3(BJ)": 27.8, "ωB97M-V in C-PCM": 32.6}, "range_over_the_methods_kJ_per_mol": 10.3, "that_range_as_percent_of_ωB97M-V's_barrier": 46, "by_ωB97M-V_it_runs": "from intermediate 1 to saddle 2", "its_parts_by_ωB97M-V_kJ_per_mol": {"energy_in_a_vacuum": 15.0, "the_continuum": 29.4, "zero_point_energy": -14.6, "thermal_enthalpy": 5.1, "minus_T_times_entropy": -12.5}, "the_same_rise_by_the_structures'_B3LYP-D4_kJ_per_mol": 20.9}, "rates": [{"celsius": 25, "barrier_by_ωB97M-V_kJ_per_mol": 22.3, "log10_of_the_rate_per_second_with_1_mol_per_L_of_etchant": {"ωB97M-V": 8.9, "PBE0-D3(BJ)": 8.3, "r²SCAN-D4": 8.5, "LC-ωPBE-D3(BJ)": 7.9, "ωB97M-V in C-PCM": 7.1}}, {"celsius": 80, "barrier_by_ωB97M-V_kJ_per_mol": 20.6, "log10_of_the_rate_per_second_with_1_mol_per_L_of_etchant": {"ωB97M-V": 9.8, "PBE0-D3(BJ)": 8.8, "r²SCAN-D4": 9.5, "LC-ωPBE-D3(BJ)": 9.0, "ωB97M-V in C-PCM": 6.5}}], "another_path": {"mechanism": "associative: the centre takes a new group, and the bond breaks afterwards", "points": ["the reactants' complex", "saddle 1", "intermediate 1", {"point": "saddle 3", "what": "Between the two ends of its descents, H15 moves from O12 to N1 and H30 moves from F10 to O12.", "unstable_mode_per_cm": "408i", "that_mode_mostly_changes": ["N1–H15", "F10–H30", "O12–H30", "O12–H15"], "free_energy_at_25_C_kJ_per_mol": {"ωB97M-V": -24.3, "PBE0-D3(BJ)": -23.6, "r²SCAN-D4": -40.4, "LC-ωPBE-D3(BJ)": -23.8, "ωB97M-V in C-PCM": -3.6}, "energy_without_thermal_terms_by_ωB97M-V_kJ_per_mol": -107.5, "centre": "Si2", "centre's_charge": 1.76, "centre's_neighbours": [{"atoms": "Si2–N7", "group": "NH₃, which leaves", "length_ang": 1.978, "bond_order": 0.45, "charge": -0.78, "hydrogen_bonds_accepted": 0}, {"atoms": "Si2–N1", "group": "NH₂", "length_ang": 1.78, "bond_order": 0.68, "charge": -0.96, "hydrogen_bonds_accepted": 1, "angle_from_the_leaving_atom": 87}, {"atoms": "Si2–N3", "group": "NH(Si)", "length_ang": 1.735, "bond_order": 0.77, "charge": -1.18, "hydrogen_bonds_accepted": 0, "angle_from_the_leaving_atom": 91}, {"atoms": "Si2–N5", "group": "NH(Si)", "length_ang": 1.748, "bond_order": 0.74, "charge": -1.17, "hydrogen_bonds_accepted": 1, "angle_from_the_leaving_atom": 91}, {"atoms": "Si2–F9", "group": "F", "length_ang": 1.738, "bond_order": 0.45, "charge": -0.63, "hydrogen_bonds_accepted": 0, "angle_from_the_leaving_atom": 178}], "other_changing_bonds": [{"atoms": "N1–H15", "length_ang": 1.477, "bond_order": 0.28}, {"atoms": "F10–H30", "length_ang": 1.158, "bond_order": 0.39}, {"atoms": "O12–H15", "length_ang": 1.095, "bond_order": 0.56}, {"atoms": "O12–H30", "length_ang": 1.193, "bond_order": 0.44}]}, {"point": "intermediate 2", "what": "an adduct", "molecules": "Si₃H₁₄N₄F⁺ + 2 F⁻ + 3 H₂O", "free_energy_at_25_C_kJ_per_mol": {"ωB97M-V": -51.8, "PBE0-D3(BJ)": -46.6, "r²SCAN-D4": -60.0, "LC-ωPBE-D3(BJ)": -51.1, "ωB97M-V in C-PCM": -29.1}, "energy_without_thermal_terms_by_ωB97M-V_kJ_per_mol": -150.3, "centre": "Si2", "centre's_charge": 1.77, "centre's_neighbours": [{"atoms": "Si2–N7", "group": "NH₃, which leaves", "length_ang": 1.944, "bond_order": 0.48, "charge": -0.79, "hydrogen_bonds_accepted": 0}, {"atoms": "Si2–N1", "group": "NH₃", "length_ang": 1.858, "bond_order": 0.55, "charge": -0.8, "hydrogen_bonds_accepted": 0, "angle_from_the_leaving_atom": 87}, {"atoms": "Si2–N3", "group": "NH(Si)", "length_ang": 1.721, "bond_order": 0.8, "charge": -1.17, "hydrogen_bonds_accepted": 0, "angle_from_the_leaving_atom": 92}, {"atoms": "Si2–N5", "group": "NH(Si)", "length_ang": 1.733, "bond_order": 0.78, "charge": -1.16, "hydrogen_bonds_accepted": 1, "angle_from_the_leaving_atom": 92}, {"atoms": "Si2–F9", "group": "F", "length_ang": 1.727, "bond_order": 0.46, "charge": -0.62, "hydrogen_bonds_accepted": 0, "angle_from_the_leaving_atom": 175}]}, {"point": "saddle 4", "what": "Between the two ends of its descents, Si2–N7 breaks.", "unstable_mode_per_cm": "72i", "that_mode_mostly_changes": ["Si2–N7"], "free_energy_at_25_C_kJ_per_mol": {"ωB97M-V": -18.3, "PBE0-D3(BJ)": -9.9, "r²SCAN-D4": -23.3, "LC-ωPBE-D3(BJ)": -11.3, "ωB97M-V in C-PCM": 3.0}, "energy_without_thermal_terms_by_ωB97M-V_kJ_per_mol": -93.6, "centre": "Si2", "centre's_charge": 1.85, "centre's_neighbours": [{"atoms": "Si2–N7", "group": "NH₃, which leaves", "length_ang": 2.861, "bond_order": 0.09, "charge": -0.86, "hydrogen_bonds_accepted": 0}, {"atoms": "Si2–N1", "group": "NH₃", "length_ang": 1.799, "bond_order": 0.62, "charge": -0.83, "hydrogen_bonds_accepted": 0, "angle_from_the_leaving_atom": 75}, {"atoms": "Si2–N3", "group": "NH(Si)", "length_ang": 1.687, "bond_order": 0.85, "charge": -1.2, "hydrogen_bonds_accepted": 0, "angle_from_the_leaving_atom": 81}, {"atoms": "Si2–N5", "group": "NH(Si)", "length_ang": 1.691, "bond_order": 0.84, "charge": -1.18, "hydrogen_bonds_accepted": 0, "angle_from_the_leaving_atom": 77}, {"atoms": "Si2–F9", "group": "F", "length_ang": 1.64, "bond_order": 0.58, "charge": -0.59, "hydrogen_bonds_accepted": 0, "angle_from_the_leaving_atom": 169}]}, "the products' complex"], "barrier_at_25_C_kJ_per_mol": {"ωB97M-V": 33.4, "PBE0-D3(BJ)": 36.7, "r²SCAN-D4": 36.6, "LC-ωPBE-D3(BJ)": 39.7, "ωB97M-V in C-PCM": 37.3}}, "a_third_path": {"mechanism": "associative: the centre takes a new group, and the bond breaks afterwards", "points": ["the reactants' complex", {"point": "saddle 5", "what": "Between the two ends of its descents, Si2–F8 forms.", "unstable_mode_per_cm": "92i", "that_mode_mostly_changes": ["Si2–F8"], "free_energy_at_25_C_kJ_per_mol": {"ωB97M-V": 12.7, "PBE0-D3(BJ)": 21.6, "r²SCAN-D4": 10.4, "LC-ωPBE-D3(BJ)": 17.8, "ωB97M-V in C-PCM": 37.0}, "energy_without_thermal_terms_by_ωB97M-V_kJ_per_mol": -63.1, "centre": "Si2", "centre's_charge": 1.76, "centre's_neighbours": [{"atoms": "Si2–N7", "group": "NH₂, which leaves", "length_ang": 1.744, "bond_order": 0.77, "charge": -1.01, "hydrogen_bonds_accepted": 1}, {"atoms": "Si2–N1", "group": "NH₃", "length_ang": 1.847, "bond_order": 0.54, "charge": -0.79, "hydrogen_bonds_accepted": 0, "angle_from_the_leaving_atom": 98}, {"atoms": "Si2–N3", "group": "NH(Si)", "length_ang": 1.707, "bond_order": 0.82, "charge": -1.17, "hydrogen_bonds_accepted": 0, "angle_from_the_leaving_atom": 108}, {"atoms": "Si2–N5", "group": "NH(Si)", "length_ang": 1.704, "bond_order": 0.82, "charge": -1.17, "hydrogen_bonds_accepted": 0, "angle_from_the_leaving_atom": 103}, {"atoms": "Si2–F8", "group": "F", "length_ang": 2.405, "bond_order": 0.13, "charge": -0.67, "hydrogen_bonds_accepted": 2, "angle_from_the_leaving_atom": 172}], "other_imaginary_modes_counted_as_real_per_cm": ["25i"]}, {"point": "intermediate 3", "what": "an adduct", "molecules": "Si₃H₁₃N₄F + HF₂⁻ + 3 H₂O", "free_energy_at_25_C_kJ_per_mol": {"ωB97M-V": -46.1, "PBE0-D3(BJ)": -39.9, "r²SCAN-D4": -50.3, "LC-ωPBE-D3(BJ)": -41.8, "ωB97M-V in C-PCM": -34.3}, "energy_without_thermal_terms_by_ωB97M-V_kJ_per_mol": -123.9, "note": "It's the same molecule as intermediate 1, but for its conformer and any protons away from the centre, with a like group named as the one that leaves. So no saddle need be crossed between them.", "centre": "Si2", "centre's_charge": 1.75, "centre's_neighbours": [{"atoms": "Si2–N7", "group": "NH₂, which leaves", "length_ang": 1.761, "bond_order": 0.72, "charge": -1.0, "hydrogen_bonds_accepted": 1}, {"atoms": "Si2–N1", "group": "NH₃", "length_ang": 1.975, "bond_order": 0.45, "charge": -0.78, "hydrogen_bonds_accepted": 0, "angle_from_the_leaving_atom": 89}, {"atoms": "Si2–N3", "group": "NH(Si)", "length_ang": 1.743, "bond_order": 0.75, "charge": -1.18, "hydrogen_bonds_accepted": 0, "angle_from_the_leaving_atom": 121}, {"atoms": "Si2–N5", "group": "NH(Si)", "length_ang": 1.741, "bond_order": 0.74, "charge": -1.18, "hydrogen_bonds_accepted": 0, "angle_from_the_leaving_atom": 118}, {"atoms": "Si2–F9", "group": "F", "length_ang": 1.747, "bond_order": 0.44, "charge": -0.63, "hydrogen_bonds_accepted": 0, "angle_from_the_leaving_atom": 91}]}, "intermediate 1", "saddle 3", "intermediate 2", "saddle 4", "the products' complex"], "barrier_at_25_C_kJ_per_mol": {"ωB97M-V": 33.4, "PBE0-D3(BJ)": 36.7, "r²SCAN-D4": 36.6, "LC-ωPBE-D3(BJ)": 39.7, "ωB97M-V in C-PCM": 37.3}}, "net_reaction": {"about": "That bond's reaction with the neutral reagent, between separate molecules in the continuum with no explicit water, each at 1 mol/L but for water, which is pure. Against eight measured equilibria, ωB97M-V's net reactions are 28 kJ/mol (109%) too favourable for the four in which HF replaces a borate's OH, and 6 (47%) off on average for the rest. Against the NBS tables (Wagman et al., J. Phys. Chem. Ref. Data 11, Suppl. 2, 1982), ωB97M-V in SMD hydrates a lone HF 14 kJ/mol (43%) too weakly, and a water 4 kJ/mol (16%) too strongly, which by itself makes the side with HF too high.", "smiles": "F + N[Si](N)(N[SiH3])N[SiH3] >> N + N[Si](F)(N[SiH3])N[SiH3]", "free_energy_at_25_C_kJ_per_mol": {"ωB97M-V": -92.9, "PBE0-D3(BJ)": -88.8, "r²SCAN-D4": -96.0, "LC-ωPBE-D3(BJ)": -90.0, "CCSD(T)": -91.0, "ωB97M-V in C-PCM": -95.4}, "energy_without_thermal_terms_by_ωB97M-V_kJ_per_mol": -88.1}, "other_saddles_or_held_points": {"about": "These are the structures' own B3LYP-D4 energies, with no thermal terms, above the reactants' complex. None is on the paths above.", "list": [{"between": ["the products' complex", "an adduct"], "is_a_saddle": true, "energy_kJ_per_mol": -12.0, "changing_bonds_ang": ["Si–N 3.06"]}, {"between": ["intermediate 2", "an adduct"], "is_a_saddle": true, "energy_kJ_per_mol": 2.6, "changing_bonds_ang": ["Si–F 2.56"]}, {"between": ["the reactants' complex", "intermediate 2"], "is_a_saddle": true, "energy_kJ_per_mol": 32.3, "changing_bonds_ang": ["Si–F 2.39"]}]}, "starts_in_the_search": 9429, "doubts": ["Some of these results are doubtful; see the notes after them."], "series": ["Si–NH₂, with NH₂ or NHSiH₃ on the centre, in which what changes is the number of NHSiH₃ groups on the centre", "Si(NHSiH₃)₂(NH₂)–NH₂ with each etchant"], "structures_ang": {"the separate cluster": ["N -2.078 -1.458 -0.126", "Si -0.740 -0.382 -0.084", "N -0.831 1.268 -0.572", "N 0.408 -1.050 -1.188", "Si 1.712 -0.251 -1.990", "N -0.308 -0.267 1.584", "Si 0.581 0.983 2.375", "H -2.837 -1.350 0.543", "H -2.434 -1.792 -1.020", "H -0.946 1.498 -1.558", "H -1.343 1.936 0.000", "H 0.391 -2.064 -1.290", "H 2.580 0.507 -1.050", "H 2.537 -1.284 -2.667", "H 1.243 0.717 -3.017", "H -0.499 -1.092 2.153", "H 1.868 1.288 1.695", "H -0.177 2.261 2.452", "H 0.874 0.532 3.760"], "the reactants' complex": ["N -0.247 -2.373 0.670", "Si 0.166 -0.730 0.413", "N -1.178 0.306 0.425", "Si -1.536 1.550 1.579", "N 1.388 -0.166 1.448", "Si 2.096 -0.947 2.822", "N 0.812 -0.682 -1.290", "F 1.507 1.788 -1.771", "F -2.617 0.570 -2.228", "F -1.304 -1.096 -3.095", "O 2.301 2.545 0.572", "O -1.849 -3.311 -1.598", "O -0.911 2.801 -2.137", "H 0.493 -3.077 0.653", "H -0.890 -2.577 1.436", "H -1.807 0.282 -0.385", "H -1.422 1.029 2.964", "H -2.926 2.001 1.332", "H -0.634 2.727 1.471", "H 1.759 0.776 1.241", "H 2.863 -2.164 2.447", "H 1.065 -1.365 3.805", "H 3.017 0.023 3.462", "H 1.154 0.306 -1.524", "H 0.086 -0.914 -2.001", "H 1.596 -1.328 -1.439", "H -2.009 -0.225 -2.665", "H 1.994 2.303 -0.348", "H 1.598 3.107 0.928", "H -1.711 -2.563 -2.218", "H -1.331 -3.041 -0.806", "H -1.513 2.032 -2.164", "H -0.010 2.413 -1.996"], "saddle 1": ["N -0.096 -2.373 0.711", "Si 0.217 -0.677 0.479", "N -1.293 0.049 0.772", "Si -1.747 1.713 0.945", "N 1.604 -0.269 1.388", "Si 2.480 -1.285 2.480", "N 0.671 -0.739 -1.306", "F 0.530 1.643 -0.193", "F -2.263 1.059 -3.346", "F -1.532 -1.077 -2.892", "O 2.125 3.181 1.160", "O -2.246 -3.019 -1.120", "O -0.007 2.550 -2.626", "H 0.636 -3.040 0.462", "H -0.499 -2.654 1.605", "H -2.038 -0.617 0.977", "H -0.895 2.493 1.872", "H -3.090 1.635 1.600", "H -1.974 2.466 -0.310", "H 1.926 0.697 1.325", "H 3.073 -2.466 1.798", "H 1.630 -1.803 3.584", "H 3.574 -0.468 3.061", "H 1.110 0.146 -1.582", "H -0.161 -0.880 -1.928", "H 1.333 -1.496 -1.514", "H -1.945 0.069 -3.138", "H 1.482 2.633 0.635", "H 1.645 3.409 1.969", "H -2.091 -2.334 -1.806", "H -1.524 -2.851 -0.467", "H -0.813 2.065 -2.889", "H 0.176 2.240 -1.705"], "intermediate 1": ["N 1.218 -2.067 -0.739", "Si 0.772 -0.634 0.162", "N 0.611 -0.672 1.911", "Si 1.941 -0.601 3.019", "N 0.442 0.843 -0.688", "Si 1.560 2.121 -0.963", "N -1.137 -1.167 -0.027", "F 2.440 -0.166 0.324", "F -2.068 -0.698 -2.822", "F -2.346 1.452 -2.100", "O -0.900 1.860 2.371", "O -2.898 1.269 0.502", "O 0.513 -1.465 -3.445", "H 0.636 -2.900 -0.659", "H 2.197 -2.342 -0.684", "H -0.213 -1.135 2.295", "H 3.003 -1.612 2.771", "H 1.387 -0.864 4.375", "H 2.583 0.737 3.043", "H -0.494 1.022 -1.050", "H 2.123 2.707 0.283", "H 0.818 3.204 -1.666", "H 2.712 1.748 -1.827", "H -1.422 -1.240 -1.014", "H -1.776 -0.478 0.393", "H -1.344 -2.070 0.409", "H -2.214 0.376 -2.484", "H -0.327 1.077 2.223", "H -1.624 1.735 1.721", "H -2.770 1.408 -0.468", "H -3.845 1.382 0.665", "H 0.830 -1.666 -2.527", "H -0.407 -1.163 -3.302"], "saddle 2": ["N 1.089 -2.019 -0.806", "Si 1.420 -0.573 0.060", "N 1.107 -0.645 1.758", "Si 2.229 -0.480 3.075", "N 0.752 0.787 -0.714", "Si 1.189 2.451 -0.541", "N -1.763 -1.419 0.210", "F 3.040 -0.376 0.018", "F -2.239 -0.957 -2.967", "F -1.734 1.155 -2.249", "O -0.873 1.600 2.272", "O -2.652 1.909 0.135", "O 0.371 -1.704 -3.549", "H 0.161 -2.384 -0.571", "H 1.782 -2.761 -0.695", "H 0.277 -1.202 1.976", "H 3.199 -1.604 3.174", "H 1.450 -0.428 4.336", "H 3.000 0.774 2.908", "H -0.040 0.633 -1.349", "H 2.050 2.582 0.660", "H -0.008 3.313 -0.396", "H 1.957 2.956 -1.713", "H -2.121 -1.428 -0.749", "H -1.968 -0.491 0.583", "H -2.332 -2.080 0.743", "H -2.015 0.065 -2.626", "H -0.215 0.918 2.037", "H -1.466 1.665 1.490", "H -2.327 1.616 -0.752", "H -3.460 1.396 0.285", "H 0.712 -1.796 -2.625", "H -0.572 -1.473 -3.417"], "the products' complex": ["N -0.386 1.224 -1.574", "Si 1.065 1.280 -0.262", "N 0.033 0.626 0.952", "Si 0.442 0.310 2.600", "N 2.096 0.361 -1.316", "Si 3.796 0.098 -1.086", "N -3.304 1.166 1.000", "F -1.351 -1.272 -2.088", "F 2.347 1.431 0.876", "F 1.059 2.921 -0.470", "O -0.878 -2.964 1.222", "O -2.889 -1.441 0.029", "O 0.726 -2.384 -1.023", "H -0.100 1.633 -2.469", "H -0.750 0.260 -1.782", "H -0.904 0.331 0.686", "H -0.779 -0.227 3.256", "H 0.848 1.533 3.341", "H 1.528 -0.690 2.765", "H 1.768 0.173 -2.262", "H 4.590 1.348 -0.968", "H 4.079 -0.739 0.106", "H 4.278 -0.632 -2.288", "H -2.955 1.305 1.952", "H -2.885 1.903 0.428", "H -4.308 1.356 1.029", "H -1.187 1.779 -1.259", "H -0.205 -2.802 0.524", "H -1.639 -2.417 0.917", "H -3.021 -0.514 0.366", "H -2.344 -1.349 -0.798", "H -0.081 -2.001 -1.476", "H 1.309 -1.607 -0.929"], "saddle 3": ["N 1.383 -0.083 0.130", "Si -0.307 -0.638 0.213", "N -1.023 -1.269 -1.236", "Si -0.989 -2.911 -1.764", "N -1.190 -0.508 1.716", "Si -1.516 -1.833 2.785", "N -0.843 1.197 -0.292", "F 1.051 2.729 1.056", "F 0.215 -2.237 0.652", "F 0.429 1.793 -2.932", "O 0.591 1.429 3.269", "O 2.012 0.160 -2.348", "O 1.456 3.803 -1.298", "H 2.039 -0.709 0.599", "H 1.799 0.023 -1.283", "H -1.495 -0.626 -1.869", "H -1.681 -3.851 -0.844", "H -1.701 -2.960 -3.070", "H 0.384 -3.438 -1.983", "H -1.848 0.265 1.806", "H -2.167 -2.999 2.132", "H -0.293 -2.318 3.471", "H -2.451 -1.324 3.824", "H -0.350 1.895 0.299", "H -1.850 1.363 -0.216", "H -0.575 1.420 -1.262", "H 1.530 0.867 0.495", "H 0.800 1.980 2.467", "H 0.055 0.703 2.894", "H 1.230 0.994 -2.689", "H 1.083 3.139 -1.912", "H 1.317 3.411 -0.396", "H 2.906 0.532 -2.413"], "intermediate 2": ["N 1.394 0.027 0.193", "Si -0.366 -0.569 0.202", "N -0.981 -1.206 -1.275", "Si -0.876 -2.846 -1.818", "N -1.203 -0.437 1.713", "Si -1.515 -1.761 2.798", "N -0.864 1.240 -0.310", "F 1.269 2.586 1.081", "F 0.222 -2.129 0.649", "F 0.209 1.902 -2.729", "O 0.654 1.450 3.352", "O 2.085 0.173 -2.590", "O 1.595 3.681 -1.317", "H 2.008 -0.579 0.744", "H 1.760 0.027 -0.787", "H -1.428 -0.568 -1.930", "H -1.565 -3.807 -0.921", "H -1.545 -2.898 -3.146", "H 0.523 -3.315 -1.994", "H -1.837 0.354 1.829", "H -2.149 -2.931 2.140", "H -0.284 -2.223 3.483", "H -2.455 -1.247 3.828", "H -0.447 1.937 0.326", "H -1.878 1.381 -0.307", "H -0.520 1.491 -1.270", "H 1.491 1.009 0.554", "H 0.925 1.953 2.539", "H 0.075 0.757 2.986", "H 1.782 -0.644 -3.012", "H 1.089 3.048 -1.886", "H 1.496 3.311 -0.406", "H 1.337 0.833 -2.722"], "saddle 4": ["N 1.428 -0.451 -0.577", "Si 0.043 -1.188 0.305", "N 0.137 -0.842 1.954", "Si -1.150 -0.879 3.113", "N -1.478 -1.148 -0.434", "Si -2.316 -2.387 -1.317", "N -0.523 1.615 0.201", "F 2.455 1.795 0.457", "F 0.441 -2.762 0.069", "F 0.838 0.501 -2.926", "O 2.472 0.767 2.823", "O -1.687 0.953 -3.302", "O 2.077 2.706 -2.039", "H 2.189 -1.127 -0.705", "H 1.148 -0.113 -1.559", "H 0.992 -0.361 2.279", "H -0.558 -0.995 4.468", "H -1.998 0.343 3.082", "H -2.027 -2.045 2.845", "H -1.907 -0.223 -0.448", "H -1.567 -2.825 -2.522", "H -2.550 -3.586 -0.474", "H -3.619 -1.818 -1.735", "H -1.156 1.852 0.966", "H -0.835 2.140 -0.618", "H 0.403 1.976 0.449", "H 1.845 0.402 -0.110", "H 3.304 0.282 2.924", "H 2.527 1.196 1.921", "H -0.719 0.776 -3.132", "H 1.608 1.928 -2.426", "H 2.252 2.433 -1.107", "H -2.069 1.084 -2.422"], "saddle 5": ["N -1.570 -0.068 0.607", "Si 0.215 -0.521 0.758", "N 0.741 -0.151 2.339", "Si 0.923 1.352 3.186", "N 1.133 -0.137 -0.626", "Si 1.584 -1.096 -1.994", "N 0.031 -2.251 0.630", "F 0.156 1.882 0.834", "F -2.397 0.418 -1.947", "F -2.548 -1.501 -3.206", "O 2.247 3.192 -0.082", "O -1.599 -3.422 -1.426", "O -1.028 2.730 -1.431", "H -2.190 -0.766 1.034", "H -1.744 0.832 1.067", "H 0.981 -0.976 2.891", "H 1.994 2.249 2.694", "H 1.369 0.921 4.548", "H -0.330 2.114 3.407", "H 1.410 0.841 -0.687", "H 0.455 -1.372 -2.919", "H 2.145 -2.405 -1.575", "H 2.620 -0.338 -2.738", "H -0.518 -2.690 1.371", "H 0.898 -2.784 0.542", "H -1.880 0.049 -0.389", "H -2.477 -0.604 -2.641", "H 1.471 2.724 0.320", "H 2.957 3.078 0.566", "H -1.903 -2.737 -2.055", "H -1.033 -2.945 -0.772", "H -1.522 1.933 -1.714", "H -0.592 2.450 -0.593"], "intermediate 3": ["N 0.700 -0.070 -1.616", "Si -0.563 -0.949 -0.378", "N -1.826 -0.875 -1.578", "Si -3.447 -1.423 -1.380", "N -0.331 0.341 0.767", "Si -0.988 0.420 2.354", "N 0.521 -2.334 -0.287", "F 0.216 3.816 -0.447", "F -1.667 -1.721 0.734", "F -0.275 2.533 -2.274", "O 3.174 0.522 -0.015", "O 2.509 -1.706 1.541", "O 2.082 2.825 1.128", "H 0.356 0.858 -1.915", "H 1.620 0.087 -1.172", "H -1.621 -0.452 -2.480", "H -4.192 -0.729 -0.297", "H -4.161 -1.143 -2.657", "H -3.562 -2.884 -1.123", "H 0.332 1.081 0.550", "H -2.471 0.518 2.393", "H -0.602 -0.720 3.231", "H -0.445 1.657 2.985", "H 0.089 -3.200 0.032", "H 1.100 -2.544 -1.099", "H -0.042 3.156 -1.388", "H 0.866 -0.613 -2.468", "H 2.983 -0.222 0.601", "H 2.784 1.317 0.414", "H 1.751 -1.955 0.931", "H 2.086 -1.448 2.373", "H 1.659 2.656 1.984", "H 1.364 3.201 0.557"]}, "notes_on_the_results": {"doubts": ["Another path's highest level is nearly as low, and its barrier differs by over 10 kJ/mol. Which of the two is taken is uncertain.", "By ωB97M-V, the way into intermediate 2 is within 4 kJ/mol of the highest top still to be crossed, so it's uncertain whether that minimum is reached. With it the barrier is 27 kJ/mol."]}, "run_times": ["search by a learned potential (OrbMol-v2) plus a model of solvation (33 atoms): 889 s on 32 vCPUs (Intel Xeon).", "convergence of saddles, with the descents to their ends, by B3LYP-D4 in C-PCM water, in PySCF, 8 runs (33 atoms): 605 to 1,850 s each on 16 vCPUs (AMD EPYC, Intel Xeon).", "relaxation of the lowest candidates by B3LYP-D4 in C-PCM water, in PySCF, 6 runs (33 atoms): 135 to 805 s each on 16 vCPUs (AMD EPYC, Intel Xeon).", "vibrations by B3LYP-D4 in C-PCM water, in PySCF, 10 runs (33 atoms): 665 to 1,631 s each on 32 vCPUs (AMD EPYC, Intel Xeon).", "def2-TZVPD single points in PySCF, in four functionals in SMD water, and in ωB97M-V also in C-PCM and a vacuum, 13 runs (33 atoms): 670 to 1,197 s each on 8 vCPUs (AMD EPYC, Intel Xeon).", "search by a learned potential (OrbMol-v2) plus a model of solvation, 3 runs (14 to 19 atoms): 206 to 451 s each on 16 vCPUs (AMD EPYC).", "relaxation of the lowest candidates by B3LYP-D4 in C-PCM water, in PySCF, 2 runs (17 to 19 atoms): 163 to 219 s each on 8 vCPUs (AMD EPYC).", "vibrations by B3LYP-D4 in C-PCM water, in PySCF, 2 runs (17 to 19 atoms): 234 to 304 s each on 16 vCPUs (AMD EPYC).", "relaxation of the lowest candidates by B3LYP-D4 in C-PCM water, in PySCF, 3 runs (2 to 14 atoms): 12 to 109 s each on 4 vCPUs (AMD EPYC, Intel Xeon).", "vibrations by B3LYP-D4 in C-PCM water, in PySCF, 3 runs (2 to 14 atoms): 7 to 177 s each on 4 vCPUs (AMD EPYC).", "search by a learned potential (OrbMol-v2) plus a model of solvation, 2 runs (2 to 4 atoms): 11 to 14 s each on 4 vCPUs (AMD EPYC).", "def2-TZVPD single points in PySCF, in four functionals in SMD water, and in ωB97M-V also in C-PCM and a vacuum, 5 runs (2 to 19 atoms): 11 to 300 s each on 4 vCPUs (AMD EPYC)."]}